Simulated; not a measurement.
{"material": "amorphous Si₃₇Sr₃₇Al₂₆ oxide", "nominal_atomic_percent": {"Al": 10.4, "O": 60.0, "Si": 14.8, "Sr": 14.8}, "how_its_cells_were_made": "The learned potential PET-MAD-S 1.6 cooled 6 melts of about 101 atoms (starting temperature 3900 to 4200 K) at 86 to 92 K/ps, with its pressure corrected to DFT's, to 45% of their starting temperature, and then to 300 K in a few ps. VASP, in r²SCAN+rVV10 without spin, then relaxed each glass's atoms and volume at 0 K. Springs kept the hot anions from pairing. So fast a quench leaves more disorder than a real glass has, and the composition may really crystallise or unmix.", "cell": "Number 4 of 6. One cell's values scatter about the glass's.", "atoms_in_the_cell": {"Al": 10, "O": 60, "Si": 15, "Sr": 15}, "structure": {"method": "A learned potential's quench, last relaxed in r²SCAN+rVV10 by our DFT code.", "cubic_cell_side_angstrom": 11.211, "positions_angstrom": {"Al": [[4.7, 10.59, 1.82], [4.35, 0.74, 10.48], [9.58, 4.74, 3.99], [7.74, 10.17, 9.07], [10.4, 3.24, 9.9], [3.29, 9.72, 5.51], [10.74, 2.16, 5.7], [0.05, 6.28, 8.76], [4.74, 2.23, 1.93], [4.31, 4.36, 8.28]], "O": [[4.96, 4.96, 9.8], [5.51, 6.98, 0.38], [7.21, 6.25, 9.73], [6.19, 2.64, 2.93], [1.13, 8.37, 0.88], [6.32, 7.94, 4.03], [10.98, 6.16, 0.27], [1.24, 10.65, 10.32], [2.05, 10.63, 6.56], [1.84, 9.78, 4.33], [0.65, 3.1, 6.79], [0.23, 4.48, 9.13], [0.38, 0.77, 5.05], [6.7, 9.89, 7.67], [6.56, 5.0, 1.99], [2.81, 1.54, 10.02], [0.67, 4.08, 1.73], [8.29, 1.25, 0.76], [8.5, 8.59, 9.31], [9.59, 5.31, 2.34], [5.19, 1.95, 0.22], [7.15, 1.35, 8.22], [5.25, 0.68, 6.63], [4.96, 2.75, 8.21], [5.25, 4.8, 4.28], [6.37, 11.01, 1.92], [10.96, 9.31, 5.84], [4.84, 10.2, 4.62], [9.95, 5.92, 5.19], [2.69, 5.22, 4.52], [0.26, 1.91, 9.91], [2.59, 3.96, 8.38], [9.39, 1.73, 6.7], [9.17, 0.02, 8.84], [4.88, 7.45, 9.0], [10.68, 10.59, 2.02], [2.49, 6.16, 0.24], [3.55, 2.93, 5.45], [8.46, 9.75, 1.18], [4.58, 11.1, 8.96], [9.5, 8.29, 3.04], [4.37, 8.94, 2.4], [1.33, 1.39, 1.02], [8.65, 10.71, 3.78], [7.87, 4.37, 4.23], [9.77, 3.83, 0.2], [9.57, 6.28, 8.65], [3.94, 10.56, 0.27], [4.41, 5.14, 6.71], [3.7, 3.62, 1.95], [3.95, 0.8, 2.59], [8.99, 2.87, 8.97], [7.64, 7.0, 7.2], [4.19, 9.44, 7.07], [6.71, 2.85, 6.1], [0.97, 5.85, 7.27], [6.91, 10.66, 10.52], [3.73, 8.01, 4.84], [10.41, 3.17, 4.29], [0.93, 7.46, 9.67]], "Si": [[9.38, 9.85, 2.64], [7.5, 11.06, 0.76], [4.92, 8.72, 3.92], [10.61, 4.86, 1.19], [8.19, 7.11, 8.72], [5.56, 6.49, 10.09], [0.82, 10.44, 5.46], [3.94, 4.47, 5.25], [6.5, 4.19, 3.38], [1.38, 1.0, 10.66], [6.02, 2.03, 7.24], [1.17, 7.02, 0.08], [1.16, 4.29, 7.73], [5.23, 10.54, 7.6], [8.78, 1.45, 8.17]], "Sr": [[2.8, 1.56, 7.4], [2.01, 2.89, 3.47], [7.14, 3.4, 11.18], [8.79, 8.38, 5.32], [2.52, 3.78, 11.14], [10.25, 1.74, 2.05], [5.36, 7.35, 6.63], [8.35, 4.61, 6.71], [3.14, 9.02, 9.73], [7.59, 7.22, 1.83], [0.99, 7.0, 4.98], [4.12, 6.05, 2.16], [10.48, 9.51, 10.77], [6.63, 0.72, 4.34], [1.83, 10.33, 1.97]]}}, "density": {"method": "The volume that VASP's r²SCAN+rVV10 gave after the learned potential's quench.", "known_error": "It was 4% from the measured density (root mean square) in 45 oxide glasses and dense films.", "g_per_cm3": 3.49}, "thermal_conductivity": {"method": "Calculated by the harmonic theory of Allen and Feldman, in r²SCAN+rVV10 without spin, by our plane-wave PAW DFT code. That relaxed the cell's atoms again at its volume, to 0.003 eV/Å, and found its force constants by perturbation theory, at 500 eV and Γ. They were interpolated to 4×4×4 wavevectors, with the long-ranged forces of the Born charges. A mode's diffusivity sums its couplings to the others by the heat flux, and we gave that sum's delta function a Gaussian's standard deviation of 1.2 meV, which is four spacings of the lower half of the modes. The modes have Bose–Einstein statistics, and the structure is frozen at every temperature. Anharmonicity, the long free paths of sound waves, any electrons' heat and a film's interfaces are left out.", "known_error": "It usually reads low, and it failed its check on films. For about 55 bulk oxide glasses at room temperature, it gave a median 0.8 of the measured value, and 0.65 to 1.1 for eight in ten. About a quarter of those were measured as diffusivities, which we multiplied by our own heat capacities. For 19 oxide and nitride films the median was 0.8 too, but that range was 0.5 to 1.6, and it predicted the changes between one laboratory's films no better than assuming none. In–Zn and In–Ga–Zn oxides read 0.45 to 0.75, and no oxide of Hf or Zr could be checked. Other temperatures are nearly unchecked, and the cold values can be much lower still, as Si₃N₄'s was at 100 K.", "at_300_k_w_per_m_k": 0.681, "along_x_y_and_z_at_300_k_w_per_m_k": [0.779, 0.617, 0.646], "by_temperature_w_per_m_k": {"100 K": 0.395, "150 K": 0.511, "200 K": 0.588, "250 K": 0.642, "300 K": 0.681, "400 K": 0.733, "500 K": 0.765, "600 K": 0.785}}, "dielectric_response": {"method": "Perturbation theory in r²SCAN+rVV10 by our DFT code, on a shifted 2×2×2 mesh, with the ions' part from the harmonic modes at Γ. One soft mode can dominate that part in a cell.", "known_error": "These weren't themselves checked against measurements. In 356 oxide cells both constants were a median 2% above those of a method in VASP, whose static constant erred by about 25% against measured oxides. That one was 1.6 to 1.8 times too high for five of nine films with much La or Zr, and only 0.4 to 0.6 of the four highest measured constants, those of Nb₂O₅, SrTa₂O₆, LaLuO₃ and a bismuth borate.", "electronic_dielectric_constant": 2.69, "static_dielectric_constant": 10.4, "mean_born_charges_e": {"Al": 2.62, "O": -1.79, "Si": 2.97, "Sr": 2.44}}, "run_times": ["r²SCAN+rVV10 relaxation, perturbation theory with a field and Allen–Feldman sums in our DFT code (100 atoms): 537 s on 16 vCPUs (AMD EPYC)."]}